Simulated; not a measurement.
{"material": "A free film of polar orthorhombic (Pca2₁) HfO2 with (111) faces, 6 layers of cations thick, at its crystal's own lattice, bare", "series": ["A free film of polar orthorhombic (Pca2₁) HfO2 with (111) faces, at its crystal's own lattice, bare. What changes is the thickness.", "A free film of HfO2 with faces that come from the fluorite cube's {111}, 6 layers of cations thick, at its crystal's own lattice, bare. What changes is the phase and its face.", "A free film of a compound in the phase polar orthorhombic (Pca2₁) with (111) faces, 6 layers of cations thick, at its crystal's own lattice, bare. What changes is the compound.", "A free film of polar orthorhombic (Pca2₁) HfO2 with (111) faces, 6 layers of cations thick, at its crystal's own lattice. What changes is what cancels the polarisation's bound charge."], "method": "Plane-wave PAW DFT in VASP 6.6.1, with static nuclei and a 600 eV cutoff, on a neutral periodic film of Hf24O48 with 14 Å of vacuum and a dipole correction. It was cut from the crystal's r²SCAN+rVV10 structure (indexed on a cell of 5.225, 5.015 and 5.038 Å at 90.0°, 90.0° and 90.0°), with a face of 7.108 × 7.242 Å at 60.8°. Energies are on a 1×2 k-mesh that is shifted off Γ. Levels are on a 2×2 one with Γ, which can miss a band's edge, and so are HSE06's energies, as differences from r²SCAN+rVV10's. One-shot HSE06 is HSE06's energy and levels on r²SCAN+rVV10's orbitals, without self-consistency. There is no vibrational energy, substrate or electrode. The learned potential PET-MAD, with an electrostatic term of ours, relaxed 524 arrangements of a face on 1 cut between the layers of cations, with the inside held, and then 18 whole films. It also relaxed 2 starts made from the forms that like films take at another thickness or strain, in a smaller cell or in a like compound. With steps from PET-MAD, r²SCAN+rVV10 relaxed 2 structures, and this is the lowest that keeps the phase. The others ended +0.29 eV from it. No larger cell was searched, and no other phase unless this film or a like one fell into it. Every atom was free, with no symmetry. The other functionals' values are single points on that structure and on its crystal's. By our own marks, a film keeps its phase if at most a twentieth of its middle layers' bonds break, as few are new, and as vectors they lie within 0.35 Å of the crystal's on average. A bond that moves by over 1.2 Å counts as broken.", "known_errors": ["r²SCAN+rVV10's bare surface energies, as means over Wulff shapes, against 17 measured on oxides, nearly all by calorimetry on powders: 28% off on average (our mark is 25%), and 7 are too large in size; the changes between them are 79% off (mark 50%), and 37 of 49 go the right way. This missed our marks. The measurements disagree too: monoclinic ZrO2 has 3.45 J/m² by its heat of solution (Radha et al., 2009), and 1.93 by that of adsorbing water (Drazin and Castro, 2015).", "r²SCAN+rVV10's shifts of the outer atoms, against 18 from diffraction on TiO2, Al2O3, MgO and ZnO: 64% off on average (our mark is 40%), and 12 are too large in size; 16 of 18 have the right sign. This missed our marks.", "The crystals' ionisation energies in HSE06, one-shot or self-consistent, against 9 from photoemission on oxides and GaN: 7% off on average (our mark is 10%), and 3 are too large in size; the changes between them are 71% off (mark 50%), and 24 of 27 go the right way. This missed our marks.", "A search with twice the effort, from another seed, found a lower form, by over 0.02 J/m², in 0 of 40 bare films that keep their phase. The largest gain was 0.00 J/m², or 0% of their mean surface energy.", "The records give the forms so found, but a film with no such start may have missed as much.", "In PBEsol, Quantum ESPRESSO's energies for each area differ from VASP's by 1.1% on average, in 82 of our bare films.", "On average over the 348 of our bare HfO2 films that had both, one-shot HSE06 differs from self-consistent HSE06 by 0.3% in the energy for each area, +0.05 eV (+0.6%) in the ionisation energy and +0.13 eV (+2.5%) in the gap.", "Another code, our DFT code, with its own PAW files, puts the polar, antipolar and tetragonal crystals' r²SCAN+rVV10 energies over the monoclinic's within 2.1 meV per cation of VASP's, and within 3.5%."], "doubts": ["Some of these results are doubtful; see the notes after them."], "thickness_at_the_crystal's_density_nm": 1.76, "r²SCAN+rVV10_phase": "Of the 81 bonds that its middle has as cut, it has broken 0, and it has made 0 new. As vectors they lie 0.11 Å from the crystal's. The coordination there is 6.6. So it keeps its phase.", "energies": {"about": "The film's energy over that of its crystal, for the area of its two faces, so it's their mean.", "excess_energy_J_per_m2": {"r²SCAN+rVV10": 1.803, "r²SCAN": 1.538, "PBEsol": 1.459, "LDA": 1.709, "one-shot HSE06": 1.39, "spread_as_percent_of_the_main_value": 23}, "the_compound's_usual_phase": "monoclinic (P2₁/c)", "the_film's_energy_over_that_phase's_crystal_meV_per_cation": {"r²SCAN+rVV10": 466.0, "r²SCAN": 420.9, "PBEsol": 400.8, "LDA": 447.8, "one-shot HSE06": 396.6}, "its_own_crystal's_part_of_that_meV_per_cation": {"r²SCAN+rVV10": 44.8, "r²SCAN": 61.7, "PBEsol": 60.0, "LDA": 48.6, "one-shot HSE06": 71.9}}, "r²SCAN+rVV10_stress": {"about": "The film's stress beyond its crystal's, as the mean of its two faces. It's positive where a face would shrink, and x is along the cell's first axis.", "excess_stress_N_per_m": {"xx": 2.92, "yy": 3.0, "xy": 0.11}}, "r²SCAN+rVV10_polarisation": {"the_crystal's_bound_charge_by_formal_charges": "0.91 e on each face of the cell (33 μC/cm²), positive on the bottom", "cations'_mean_shift_against_the_anions_along_x_y_and_the_normal_A": {"in_the_crystal": [0.204, -0.114, -0.168], "in_the_film's_middle": [0.197, -0.096, -0.061]}, "about_that_shift": "The film's is the crystal's, plus the mean change in each middle cation's offset from the centre of the 8 anions that are its nearest in the unstrained crystal.", "that_shift_in_the_middle_along_the_crystal's_as_percent_of_it": 74}, "levels_eV": {"the_top's_vacuum_over_the_bottom's": {"r²SCAN+rVV10": 2.71, "r²SCAN": 2.72, "PBEsol": 2.47, "LDA": 2.46}, "about_the_edges": "Against the vacuum beside each face. The film's own edges are its last filled and first empty levels, wherever in the film they lie. The crystal's edges are those of the bulk, placed by the mean potential at the middle layers' cations, so they leave out surface states and confinement.", "the_film's_own_edges": {"r²SCAN+rVV10": {"top": {"ionisation_energy": 7.25, "electron_affinity": 4.91}, "bottom": {"ionisation_energy": 4.54, "electron_affinity": 2.2}, "gap": 2.34}, "one-shot HSE06": {"top": {"ionisation_energy": 7.99, "electron_affinity": 4.48}, "bottom": {"ionisation_energy": 5.28, "electron_affinity": 1.77}, "gap": 3.51}}, "the_crystal's_edges": {"r²SCAN+rVV10": {"top": {"ionisation_energy": 8.76, "electron_affinity": 3.79}, "bottom": {"ionisation_energy": 6.05, "electron_affinity": 1.07}, "gap": 4.98}, "one-shot HSE06": {"top": {"ionisation_energy": 9.51, "electron_affinity": 3.28}, "bottom": {"ionisation_energy": 6.8, "electron_affinity": 0.57}, "gap": 6.23}}}, "r²SCAN+rVV10_structure": {"about": "Coordinations are Hoppe's effective ones, with their weighted bond lengths. An anion's charge is Bader's, with its hydrogens'. A face's anions are those down to 1.2 Å under its outer layer of cations.", "space_group_within_0.05_A": "P1", "its_cut_leaves_two_like_faces": false, "the_crystal": {"coordination": 6.8, "bond_A": 2.131, "bader_charge_e": 2.67, "anions": ["4 O on 3 cations at 2.10 Å, -1.32 e", "4 O on 4 cations at 2.17 Å, -1.34 e"]}, "layers_of_cations_from_the_top": {"coordination": [5.7, 6.7, 6.6, 6.6, 6.7, 5.6], "bond_A": [2.106, 2.124, 2.122, 2.124, 2.121, 2.104], "bader_charge_e": [2.64, 2.67, 2.66, 2.66, 2.66, 2.63]}, "spacings_between_them_A": [2.943, 2.957, 2.959, 2.958, 2.944], "their_changes_from_the_crystal's_percent": [0.2, 0.6, 0.7, 0.7, 0.2], "each_face's_anions_and_any_foreign_ones_inside": {"top": ["2 O on 2 cations at 1.98 Å, -1.25 e", "4 O on 3 cations at 2.13 Å, -1.33 e", "2 O on 4 cations at 2.19 Å, -1.33 e"], "bottom": ["2 O on 2 cations at 2.04 Å, -1.31 e", "4 O on 3 cations at 2.14 Å, -1.34 e", "2 O on 4 cations at 2.17 Å, -1.34 e"]}, "cell_A": [[7.108, 0.0, 0.0], [3.538, 6.319, 0.0], [0.0, 0.0, 30.9]], "fractional_positions": {"O": "0.5929 0.5857 0.7730; 0.0824 0.2689 0.7652; 0.6493 0.1725 0.7596; 0.1309 0.6469 0.7580; 0.4792 0.9611 0.7371; 0.0081 0.9931 0.7164; 0.4591 0.4913 0.7043; 0.8557 0.5819 0.7043; 0.2680 0.2656 0.6784; 0.7406 0.9562 0.6688; 0.3291 0.8520 0.6648; 0.8071 0.3101 0.6617; 0.1417 0.6506 0.6405; 0.6698 0.6735 0.6201; 0.1289 0.1778 0.6111; 0.5159 0.2632 0.6084; 0.9264 0.9532 0.5828; 0.3997 0.6423 0.5721; 0.9868 0.5393 0.5683; 0.4699 0.9915 0.5667; 0.8028 0.3346 0.5458; 0.3306 0.3535 0.5247; 0.7846 0.8645 0.5150; 0.1766 0.9515 0.5127; 0.5872 0.6364 0.4865; 0.0566 0.3301 0.4768; 0.6474 0.2250 0.4731; 0.1300 0.6774 0.4715; 0.4620 0.0202 0.4499; 0.9904 0.0396 0.4292; 0.4436 0.5478 0.4190; 0.8363 0.6371 0.4165; 0.2459 0.3212 0.3909; 0.7159 0.0164 0.3816; 0.3089 0.9079 0.3774; 0.7890 0.3635 0.3752; 0.1216 0.7061 0.3541; 0.6513 0.7241 0.3330; 0.1028 0.2292 0.3233; 0.4950 0.3205 0.3205; 0.8963 0.0168 0.2968; 0.3810 0.6929 0.2847; 0.9720 0.5838 0.2838; 0.4471 0.0440 0.2813; 0.7672 0.4027 0.2476; 0.3028 0.3905 0.2334; 0.7649 0.9056 0.2302; 0.1412 0.0044 0.2270", "Hf": "0.3217 0.3036 0.7415; 0.8015 0.3445 0.7376; 0.3364 0.7697 0.7371; 0.8121 0.8612 0.7338; 0.0027 0.9908 0.6473; 0.9864 0.4794 0.6449; 0.4829 0.5281 0.6398; 0.4677 0.0191 0.6370; 0.6625 0.6714 0.5505; 0.6499 0.1618 0.5483; 0.1406 0.2157 0.5452; 0.1265 0.7071 0.5422; 0.3214 0.3567 0.4555; 0.3094 0.8465 0.4527; 0.8003 0.9003 0.4494; 0.7871 0.3916 0.4457; 0.9811 0.0419 0.3600; 0.9729 0.5286 0.3565; 0.4582 0.5848 0.3532; 0.4477 0.0759 0.3507; 0.6524 0.7239 0.2662; 0.6103 0.2179 0.2594; 0.1225 0.2570 0.2579; 0.0928 0.7830 0.2559"}}, "notes_on_the_results": {"doubts": ["By formal charges, the crystal's polarisation and any moved ions leave over 11 μC/cm² on each face. So its energy and stress include those of the field and the changed polarisation throughout it, and aren't its faces' own."]}, "run_times": ["a crystal's r²SCAN+rVV10 relaxation in VASP, with steps from PET-MAD (12 atoms): 430 s on 8 vCPUs (AMD EPYC).", "a search of the faces with the learned potential PET-MAD, 2 runs (72 atoms): 297 to 777 s each on 16 vCPUs (AMD EPYC, Intel Xeon).", "a film's r²SCAN+rVV10 relaxation in VASP, with steps from PET-MAD, 2 runs (72 atoms): 784 to 1,437 s each on 16 vCPUs (AMD EPYC, Intel Xeon).", "relaxations with the learned potential PET-MAD (72 atoms): 66 s on 8 vCPUs (AMD EPYC).", "a film's single points in VASP, in r²SCAN+rVV10, r²SCAN, PBEsol and the LDA, with Bader's charges by critic2 (72 atoms): 1,280 s on 16 vCPUs (Intel Xeon).", "a film's one-shot HSE06 single point in VASP, after one in r²SCAN+rVV10 (72 atoms): 928 s on 32 vCPUs (AMD EPYC).", "a crystal's single points in VASP, in r²SCAN+rVV10, r²SCAN, PBEsol and the LDA, with Bader's charges by critic2, 2 runs (12 atoms): 207 to 257 s each on 8 vCPUs (AMD EPYC).", "a crystal's one-shot HSE06 single point in VASP, after one in r²SCAN+rVV10, 3 runs (12 atoms): 124 to 188 s each on 8 vCPUs (AMD EPYC).", "a crystal's r²SCAN+rVV10 relaxation in VASP, with steps from PET-MAD (12 atoms): 473 s on 16 vCPUs (AMD EPYC).", "a crystal's single points in VASP, in r²SCAN+rVV10, r²SCAN, PBEsol and the LDA, with Bader's charges by critic2 (12 atoms): 176 s on 16 vCPUs (AMD EPYC)."]}